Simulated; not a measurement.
{"formula": "SrSe", "space_group": "Fm-3m", "property": "an insulator's quasiparticle gap, as photoemission measures it", "method": {"name": "G₀W₀, starting from the crystal as relaxed in r²SCAN+rVV10", "program": "dft", "settings": {"start": "HSE06"}, "as_run": ["G₀W₀ from HSE06, by the DFT code, on the structure that r²SCAN+rVV10 relaxed in the DFT code, with the screening's full dependence on frequency and without spin–orbit coupling or phonons."], "by_quantity": ["band gap, least direct gap: G₀W₀ from HSE06"], "in_general": "One step of many-body perturbation theory corrects a starting functional's band edges for screened exchange and correlation. Excitons, phonons and spin–orbit coupling, which usually lower absorption edges, are left out. Started from r²SCAN it averaged 0.1 eV above 24 simple solids' measured gaps, and started from HSE06 0.3, scattering by 0.2. From r²SCAN, shallow filled d levels left gaps too narrow, by 1.4 eV in CuCl and 0.5 in ZnO, probably partly because our basis is incomplete. The DFT code calculates the quasiparticle levels. Our own scripts extrapolate them in plane waves and k-points, interpolate the corrections onto the crystal's denser bands, and for heavy atoms may estimate spin–orbit coupling from its effect in r²SCAN."}, "notes": ["G₀W₀ from HSE06, by the DFT code, on the structure that r²SCAN+rVV10 relaxed in the DFT code, with the screening's full dependence on frequency and without spin–orbit coupling or phonons."], "values": {"band_gap_by_G₀W₀_from_HSE06_in_eV": 4.17, "least_direct_gap_by_G₀W₀_from_HSE06_in_eV": 4.82, "excess_of_the_least_direct_gap_over_the_band_gap_by_G₀W₀_from_HSE06_in_eV": 0.65}, "structure": {"cell": {"a": 6.242}, "sites": [["Sr", "4a", 0, 0, 0], ["Se", "4b", 0.5, 0.5, 0.5]], "relaxed_in": "r²SCAN+rVV10", "starting_structure": "a measured one from the Crystallography Open Database"}, "notes_on_the_results": {"notes": ["Band gap by G₀W₀: 4.17 eV, indirect, from Γ to X. The least direct gap is 4.82 eV, at X.", "In HSE06, G₀W₀'s two edge states lie 3.06 eV apart. With bare exact exchange in place of HSE06's exchange and correlation they would lie 8.8 eV apart, so screening takes back 4.7 eV. The quasiparticles' weights Z are 0.80 at the top and 0.83 at the bottom.", "Convergence: 128 k-points, with the screening and the empty bands cut off at 100 eV, give an unconverged 3.85 eV. Extrapolating the mesh, from 64 and 128 points, changes that by +0.02 eV. Extrapolating the basis, by runs with harder PAW files and cutoffs of up to 600 eV on a coarser mesh, from r²SCAN, changes it by +0.31 eV. The numerical error is about ±0.06 eV, mostly from the basis.", "Spin–orbit coupling narrows r²SCAN's gap by 0.13 eV."], "on_the_method": {"caveats": ["The numerical error is about ±0.06 eV, mostly from the basis."], "uncertainty_of_the_calculation": {"band gap": "0.06 eV"}}}, "run_times": {"this_calculation": ["G₀W₀@HSE06 quasiparticle energies with their ground state, 2 runs (2 atoms, 151 bands, 100 eV screening cutoff): 45 s (128 k-points) and 52 s (4×4×4 k-mesh) on 4 vCPUs (Intel Xeon).", "G₀W₀@r²SCAN quasiparticle energies with their ground state, 4 runs (2 atoms, 2×2×2 k-mesh): from 4 s (151 bands, 100 eV screening cutoff) to 10 min (2,043 bands, 600 eV screening cutoff) on 4 vCPUs (Intel Xeon), summing to 14 min.", "r²SCAN single point, 2 runs (2 atoms): 2 s (5×5×5 k-mesh) and 2 s (9×9×9 k-mesh) on 4 vCPUs (Intel Xeon).", "r²SCAN single point with band energies, 2 runs (2 atoms, 5×5×5 k-mesh): 1 s (bands at 46 k-points) and 1 s (bands at 6 k-points) on 4 vCPUs.", "r²SCAN+SOC single point with band energies (2 atoms, 5×5×5 k-mesh, with a search for the band edges over many further k-points): 5 s on 4 vCPUs (AMD EPYC).", "Together these used 64 vCPU-minutes."]}}